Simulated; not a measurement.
{"formula": "MgNiRuAl", "space_group": "F-43m", "property": "relaxed structure and formation energy", "method": {"name": "r²SCAN", "program": "dft", "known_error": "On alloys and other crystals with few anions or none in our tests, it missed measured formation enthalpies by 0.05 eV per atom and volumes by 1.5% on average. Its competing phases and elements may have used any of our builds. Put on one zero, their energies agreed within 0.13 meV per atom in nine of ten, but about one magnetic run in fifty ended in another state."}, "notes": ["A learned potential took the relaxation's first steps, and DFT finished it. No distortion of lower symmetry was looked for, except any that an order of spins or orbitals brings, so the crystal may be unstable against one.", "The hull is built from a list of measured and predicted phases of these elements, in the same method. Most of those were relaxed by a learned potential and then loosely by DFT, which in a few left the potential's cell as it was.", "In our tests the cohesive energies of 22 transition metals missed by 0.4 eV per atom on average, and a compound carries its elements' errors in proportion.", "The states at the Fermi level are averaged over about 0.1 eV.", "Our list of phases has no other structure of this formula, so none was compared."], "structure": {"cell": {"a": 5.951}, "sites": [["Mg", "4a", 0, 0, 0], ["Ni", "4c", 0.25, 0.25, 0.25], ["Ru", "4d", 0.75, 0.75, 0.75], ["Al", "4b", 0.5, 0.5, 0.5]], "relaxed_in": "r²SCAN", "before_relaxation": {"source": "a calculated one from the Open Quantum Materials Database", "space_group": "F-43m", "cell": {"a": 6}, "sites": [["Mg", "4a", 0, 0, 0], ["Ni", "4c", 0.25, 0.25, 0.25], ["Ru", "4d", 0.75, 0.75, 0.75], ["Al", "4b", 0.5, 0.5, 0.5]]}}, "values": {"formation_energy_eV_per_atom": -0.395, "energy_above_hull_meV_per_atom": 69, "cohesive_energy_eV_per_atom": 4.46, "band_gap_eV": 0.0, "states_at_fermi_level_per_eV_per_atom": 0.36, "unenhanced_sommerfeld_coefficient_mJ_per_K2_per_mol_of_atoms": 0.85, "density_g_per_cm3": 6.65, "volume_Å3_per_atom": 13.17, "magnetic_order": "none", "dimensions_of_bonding": 3, "is_polar": false, "nearest_neighbours_Å": {"Mg–Ni": 2.58, "Mg–Ru": 2.58, "Ni–Al": 2.58}, "neighbours": {"Mg": "4 Ni at 2.58 Å, 4 Ru at 2.58 Å and 6 Al at 2.98 Å", "Ni": "4 Mg at 2.58 Å, 4 Al at 2.58 Å and 6 Ru at 2.98 Å", "Ru": "4 Mg at 2.58 Å, 4 Al at 2.58 Å and 6 Ni at 2.98 Å", "Al": "4 Ni at 2.58 Å, 4 Ru at 2.58 Å and 6 Mg at 2.98 Å"}, "lowest_mixture_of_other_formulas": [{"formula": "NiRu2Al3", "space_group": "Cmmm", "share_of_atoms": 0.5, "formation_energy_eV_per_atom": -0.782, "structure_is_from": "Alexandria"}, {"formula": "MgNi2", "space_group": "P6_3/mmc", "share_of_atoms": 0.208, "formation_energy_eV_per_atom": -0.167, "structure_is_from": "the Materials Project"}, {"formula": "Mg3Ru2", "space_group": "P4_132", "share_of_atoms": 0.208, "formation_energy_eV_per_atom": -0.138, "structure_is_from": "the Materials Project"}, {"formula": "Mg2Ni", "space_group": "P6_222", "share_of_atoms": 0.083, "formation_energy_eV_per_atom": -0.123, "structure_is_from": "the Materials Project"}], "energy_above_that_mixture_meV_per_atom": 69}, "notes_on_the_results": {"notes": ["The formation energy is relative to hcp Mg, ferromagnetic fcc Ni, hcp Ru and fcc Al.", "No lower state came from starting with parallel or opposed spins."]}, "run_times": {"relaxation_and_ground_state": ["The learned potential PET-OMat, first guess at the structure, which DFT may not use (4 atoms): 6 s on 4 vCPUs (AMD EPYC).", "r²SCAN single point, 8 runs: from 5 s (4 atoms, 9×9×9 k-mesh, light settings) to 24 s (8 atoms, 432 k-points, spin-polarised, light settings) on 4 vCPUs (Intel Xeon), summing to 86 s.", "r²SCAN relaxation, 2 runs (4 atoms): 11 s (9×9×9 k-mesh, 5 steps) and 19 s (16×16×16 k-mesh, 4 steps) on 4 vCPUs (Intel Xeon).", "r²SCAN single point with band energies (4 atoms, 1,024 k-points, bands at 145 k-points): 9 s on 4 vCPUs (Intel Xeon).", "Together these used 8.7 vCPU-minutes."]}}